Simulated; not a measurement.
{"film": "amorphous In–Ga–Zn oxide (In:Ga:Zn = 3:1:1)", "defect": "none", "method": "Plane-wave PAW DFT in VASP 6.6.1, with the potentials In_d, Ga_d_GW, Zn, O and H, at 450 eV, in a periodic amorphous cell of about 72 metal atoms, made self-consistent at the one k-point (¼, ¼, ¼). Each run begins with a rough one in PBEsol, which in a charged cell gives a BRMIX warning, as it starts from neutral atoms. Every run is a single point at a structure that r²SCAN relaxed in our DFT code, in a cell that a learned potential had quenched. r²SCAN and LAK are meta-GGAs, and HSE06 is a screened hybrid. A shift is a core electron's binding energy, as XPS sees it, less its element's mean in the perfect cell. An initial-state shift has no hole, and is that of the depth of r²SCAN's 1s level, for the metals too. A shift with the hole comes from the cost in total energy of taking an electron from one atom's O 1s, In 3d, Ga 2p or Zn 2p shell and out of the cell, while the valence electrons relax, without spin, and the atoms and the other core electrons are held. That cost less the 1s level's depth is set against its mean over eight O, or two atoms of that metal, drawn at random from the perfect cell, and the difference is added to the initial-state shift. So a cell's drawn atoms of one element have the same mean shift in every method, and the methods' agreement on the metals is partly by construction. The crystals were relaxed in r²SCAN in VASP, and then run likewise. In, Ga and Zn count as bonded to O within 2.65, 2.35 and 2.5 Å, and to H within 2.45, 2.2 and 2.25, and H to O within 1.3.", "film's_making": "The film is modelled by 8 cubic, periodic and stoichiometric cells of 168 atoms, with no surface and no hydrogen of their own. A learned potential cooled each from a melt, at 10 K/ps from 1,900 to 700 K, at no pressure. r²SCAN relaxed the cells to zero pressure, though a cube keeps a shear stress of about 1 GPa, and aged them: it put a vacancy (neutral, and +2) or a proton at each O, or a hydride beside each metal atom, relaxed, undid that and relaxed again, and kept any form that was over 0.04 eV lower with no O–O or metal–metal bond. A wider search can still find lower ones. A sputtered or ALD film isn't made so, and its structure may differ.", "known_errors": "An initial-state shift can have the wrong sign beside a defect: in our first 450 or so defects, r²SCAN's hole added 0.4 to 1.0 eV at a hydroxyl, and took 0.3 to 1.0 eV from a metal with trapped electrons, 0.2 ± 0.1 from a hydride's metal and 0.1 ± 0.2 from an O beside a vacancy. Beside a charged defect that was alone, with no free carriers, the shifts would be roughly 0.2 eV higher for each positive charge and lower for each negative one, which can be 100% of them, and that isn't added. The few drawn atoms leave the zero of the shifts with a hole unsure by about 0.04 eV, or 8% of a shift of 0.5 eV. In five defects' cells, a cutoff of 600 eV or four k-points moved r²SCAN's shifts by at most 0.01 eV, or 2% of their mean size. Between gases, such shifts were within about 5% of those of PySCF with all electrons, though each metal had only two or three gases. No larger cell was tried, and no second code has repeated a film.", "lab_check": "Against hydroxyls' measured O 1s shifts in eight crystalline hydroxides and oxyhydroxides, r²SCAN's were 14% (0.16 eV) off on average, mostly too small, which passes our bar of 25%. LAK's and HSE06's were 12% off. In amorphous InGaZnO₄, ZnGa₂O₄ and ZnAl₂O₄, seven separations of O 1s from a metal's line, less the same in that metal's own oxide, were 92% (0.23 eV) off in r²SCAN, which misses that bar, though the sources themselves scatter by 0.1 to 0.3 eV. The shifts of metal–metal bonds in GaSe and InSe had the right sign and were 33% too small, but are too few for a test. No shift at a vacancy or a hydride was checked.", "series": "XPS shifts: perfect cells of amorphous In–Ga–Zn oxide (In:Ga:Zn = 3:1:1)", "cell": {"name": "cell 5", "atoms": "In42 Ga14 Zn14 O98", "side_Å": 13.07, "film's_density_g/cm³": 6.27}, "atoms": [{"line": "In 3d of atom 7", "neighbours": "O at 2.06, 2.06, 2.10, 2.13 and 2.33 Å; nearest metal Ga at 3.00 Å", "initial-state_shift_in_r²SCAN_eV": -0.08, "shift_with_the_hole_eV": {"r²SCAN": -0.06, "LAK": -0.06, "HSE06": -0.06}}, {"line": "In 3d of atom 9", "neighbours": "O at 2.12, 2.14, 2.18, 2.20, 2.28 and 2.32 Å; nearest metal Zn at 3.31 Å", "initial-state_shift_in_r²SCAN_eV": -0.17, "shift_with_the_hole_eV": {"r²SCAN": -0.18, "LAK": -0.18, "HSE06": -0.19}}, {"line": "Ga 2p of atom 51", "neighbours": "O at 1.80, 1.82, 1.84 and 1.85 Å; nearest metal In at 3.03 Å", "initial-state_shift_in_r²SCAN_eV": -0.09, "shift_with_the_hole_eV": {"r²SCAN": -0.05, "LAK": -0.08, "HSE06": -0.04}}, {"line": "Ga 2p of atom 55", "neighbours": "O at 1.86, 1.90, 1.93, 2.00 and 2.05 Å; nearest metal In at 3.10 Å", "initial-state_shift_in_r²SCAN_eV": 0.09, "shift_with_the_hole_eV": {"r²SCAN": 0.05, "LAK": 0.09, "HSE06": 0.05}}, {"line": "Zn 2p of atom 62", "neighbours": "O at 1.92, 1.98, 2.01 and 2.02 Å; nearest metal Zn at 2.85 Å", "initial-state_shift_in_r²SCAN_eV": 0.1, "shift_with_the_hole_eV": {"r²SCAN": 0.12, "LAK": 0.1, "HSE06": 0.12}}, {"line": "Zn 2p of atom 68", "neighbours": "O at 1.95, 1.97, 2.03 and 2.07 Å; nearest metal In at 3.10 Å", "initial-state_shift_in_r²SCAN_eV": 0.13, "shift_with_the_hole_eV": {"r²SCAN": 0.12, "LAK": 0.13, "HSE06": 0.12}}, {"line": "O 1s of atom 73", "neighbours_(and_how_many_O_each_metal_has)": "Zn at 1.93 Å (4 O), In at 2.10 Å (5 O), In at 2.18 Å (6 O), In at 2.22 Å (6 O)", "initial-state_shift_in_r²SCAN_eV": 0.25, "shift_with_the_hole_eV": {"r²SCAN": 0.24, "LAK": 0.22, "HSE06": 0.25}}, {"line": "O 1s of atom 79", "neighbours_(and_how_many_O_each_metal_has)": "Ga at 1.88 Å (5 O), Ga at 2.00 Å (5 O), In at 2.17 Å (6 O)", "initial-state_shift_in_r²SCAN_eV": -0.1, "shift_with_the_hole_eV": {"r²SCAN": -0.03, "LAK": -0.01, "HSE06": -0.04}}, {"line": "O 1s of atom 112", "neighbours_(and_how_many_O_each_metal_has)": "Ga at 1.86 Å (4 O), In at 2.06 Å (4 O), In at 2.18 Å (6 O)", "initial-state_shift_in_r²SCAN_eV": -0.03, "shift_with_the_hole_eV": {"r²SCAN": 0.07, "LAK": 0.08, "HSE06": 0.09}}, {"line": "O 1s of atom 122", "neighbours_(and_how_many_O_each_metal_has)": "Zn at 1.96 Å (4 O), Zn at 2.05 Å (4 O), In at 2.15 Å (6 O), In at 2.21 Å (6 O)", "initial-state_shift_in_r²SCAN_eV": -0.39, "shift_with_the_hole_eV": {"r²SCAN": -0.45, "LAK": -0.48, "HSE06": -0.48}}, {"line": "O 1s of atom 136", "neighbours_(and_how_many_O_each_metal_has)": "Ga at 1.89 Å (4 O), Zn at 2.03 Å (4 O), In at 2.23 Å (5 O), In at 2.39 Å (6 O)", "initial-state_shift_in_r²SCAN_eV": 0.2, "shift_with_the_hole_eV": {"r²SCAN": 0.11, "LAK": 0.1, "HSE06": 0.11}}, {"line": "O 1s of atom 155", "neighbours_(and_how_many_O_each_metal_has)": "In at 2.07 Å (5 O), In at 2.10 Å (6 O), In at 2.10 Å (5 O)", "initial-state_shift_in_r²SCAN_eV": -0.55, "shift_with_the_hole_eV": {"r²SCAN": -0.62, "LAK": -0.62, "HSE06": -0.62}}, {"line": "O 1s of atom 161", "neighbours_(and_how_many_O_each_metal_has)": "Ga at 1.85 Å (4 O), In at 2.07 Å (6 O), In at 2.14 Å (6 O)", "initial-state_shift_in_r²SCAN_eV": 0.25, "shift_with_the_hole_eV": {"r²SCAN": 0.32, "LAK": 0.33, "HSE06": 0.33}}, {"line": "O 1s of atom 164", "neighbours_(and_how_many_O_each_metal_has)": "Ga at 1.91 Å (5 O), In at 2.07 Å (5 O), In at 2.15 Å (6 O)", "initial-state_shift_in_r²SCAN_eV": -0.29, "shift_with_the_hole_eV": {"r²SCAN": -0.29, "LAK": -0.29, "HSE06": -0.3}}], "initial-state_shifts_of_all_its_atoms_in_r²SCAN_eV": {"In": {"atoms": 42, "standard_deviation": 0.22, "least": -0.6, "most": 0.4, "mean_by_neighbours,_where_three_or_more_have_them": {"the 19 with 5 O": 0.07, "the 21 with 6 O": -0.06}}, "Ga": {"atoms": 14, "standard_deviation": 0.23, "least": -0.29, "most": 0.58, "mean_by_neighbours,_where_three_or_more_have_them": {"the 9 with 4 O": 0.01, "the 4 with 5 O": 0.03}}, "Zn": {"atoms": 14, "standard_deviation": 0.29, "least": -0.48, "most": 0.64, "mean_by_neighbours,_where_three_or_more_have_them": {"the 12 with 4 O": -0.07}}, "O": {"atoms": 98, "standard_deviation": 0.31, "least": -0.7, "most": 0.72, "mean_by_neighbours,_where_three_or_more_have_them": {"the 20 with In2Ga": -0.07, "the 4 with In2Ga2": 0.35, "the 6 with In2GaZn": 0.23, "the 5 with In2Zn": -0.09, "the 5 with In2Zn2": -0.01, "the 13 with In3": -0.28, "the 11 with In3Ga": 0.14, "the 15 with In3Zn": 0.06, "the 5 with In4": 0.13, "the 4 with InGa2": -0.2, "the 3 with InGaZn": -0.16, "the 4 with InGaZn2": 0.31}}}, "mean_binding_energy_of_O_1s_less_a_metal_line's,_less_the_same_in_its_crystalline_oxide_eV": {"In 3d, against In₂O₃": {"r²SCAN": 0.05, "LAK": 0.05, "HSE06": 0.03}, "Ga 2p, against β-Ga₂O₃": {"r²SCAN": -0.4, "LAK": -0.39, "HSE06": -0.4}, "Zn 2p, against ZnO": {"r²SCAN": -0.52, "LAK": -0.5, "HSE06": -0.48}}, "mean_seconds_for_one_hole_on_16_vCPUs,_with_the_last_two_starting_from_r²SCAN's_orbitals": {"the start in PBEsol": 263, "r²SCAN": 436, "LAK": 592, "HSE06": 2723}, "run_times": ["r²SCAN ground state, with core levels and field gradients, in VASP (168 atoms): 1,169 s on 16 vCPUs (AMD EPYC).", "single points with a core hole in r²SCAN, then LAK, then HSE06, in VASP, 14 runs (168 atoms): 2,910 to 5,289 s each on 16 vCPUs (AMD EPYC, Intel Xeon).", "LAK ground state, with core levels and field gradients, in VASP (168 atoms): 1,102 s on 16 vCPUs (AMD EPYC).", "HSE06 ground state, with core levels and field gradients, in VASP (168 atoms): 2,878 s on 16 vCPUs (AMD EPYC)."]}